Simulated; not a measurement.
{"formula": "K2USb2Se6", "space_group": "C2/m", "property": "Mössbauer parameters", "of": {"nucleus": "121Sb"}, "method": {"name": "r²SCAN+rVV10", "program": "dft", "known_error": "In our tests its isomer shifts missed 16 measured ones by 0.5 mm/s on average, and its quadrupole couplings missed 83 measured ones of various elements, three of them Sb's, by 10% in the median."}, "notes": ["The parameters are for atoms at rest. Velocities are for the γ ray of 37.13 keV. The coupling is eQVzz, for the ground level's tabulated quadrupole moment Q of −543 mb (Stone, IAEA, INDC(NDS)-0833, 2021).", "The hyperfine field rests on the calculated magnetic order, leaves out its orbital and dipolar parts, and isn't given as a value. At Sb in Pd₂MnSb it was 15% too large (Phys. Rev. C 13, OSTI 7362589).", "The isomer shift is against InSb, from the density at the nucleus by a straight line that is fitted to the measured shifts of 16 sites. In our tests that line put InSb itself at +0.47 mm/s, and not at zero. How well it ranks similar crystals hasn't been tested.", "Spin–orbit coupling is left out, which can move the gradients at and beside U and Sb. In our tests it moved some heavy elements' by next to nothing, and Bi's in Bi₂Se₃ by over half.", "The gradients are those of the magnetic state, whose order, uneven filling of the orbitals or slight distortion can give a site a gradient or an asymmetry that the structure's symmetry forbids.", "The remaining notes are on the crystal's structure and ground state.", "A partly filled 5f shell has several states in r²SCAN, and a calculation can end in one that is up to 0.1 eV per atom above the lowest, with another gap and another ranking of the magnetic orders.", "The ground state's moments on uranium are the spins alone, without the orbital moments that spin–orbit coupling brings. The real moments on uranium, and their order, may be quite different, or they may vanish.", "r²SCAN puts the filled 5f levels of uranium too high and the empty ones too low, so the real gap may be much wider than r²SCAN's.", "r²SCAN+rVV10 can choose the wrong magnetic order, or give one to a crystal that really has none."], "caution": "The crystal's structure or ground state is in some doubt; see the notes after the results.", "structure": {"cell": {"a": 7.205, "b": 12.511, "c": 8.058, "beta": 107.92}, "sites": [["K", "4g", 0, 0.1682, 0], ["U", "2c", 0, 0, 0.5], ["Sb", "4h", 0, 0.3299, 0.5], ["Se", "4i", 0.2564, 0, 0.2966], ["Se", "8j", 0.2354, 0.1661, 0.705]], "relaxed_in": "r²SCAN+rVV10", "starting_structure": "a calculated one from the Alexandria database"}, "values": {"sites": {"Sb": {"isomer_shift_mm_per_s": -8.13, "quadrupole_coupling_mm_per_s": 1.49, "Vzz_1e21_V_per_m2": -3.4, "asymmetry": 0.5, "Vzz_axis": "at 40° to its shortest bond (to Se)", "contact_hyperfine_field_T": null}}}, "ground_state": {"method": "r²SCAN+rVV10", "program": "dft", "energy_above_hull_meV_per_atom": 10, "magnetic_order": "antiferromagnetic"}, "notes_on_the_results": {"notes": ["At Sb the calculation gives a contact hyperfine field of size 3.4 T.", "By Löwdin's projections, Sb's valence shell holds 1.95 s and 2.35 p electrons, of which the p orbital along the axis of Vzz holds 0.81 electrons, and the two across it 0.77 each on average. These counts move charge from anions to cations, so they compare only between sites with like neighbours, and to about 0.03 electron. In our tests an imbalance of under 0.2 electron followed the gradient poorly. In a few test crystals an s electron was worth about −19 mm/s of shift, and a p electron +1.", "The remaining notes are on the crystal's structure and ground state.", "The spins lie 7.2 Å or more apart and hardly couple, so they would be paramagnetic at all but the lowest temperatures.", "In its magnetic order, a distortion shifts atoms by up to 0.02 Å, which is averaged out in the structure that is given.", "The ground state's band edges weren't searched for again with spin–orbit coupling, so its gap with that may be too wide."]}, "run_times": {"this_property": ["r²SCAN+rVV10 single point with electric field gradients (22 atoms, 72 k-points, spin-polarised): 10 min on 16 vCPUs (Intel Xeon).", "r²SCAN+rVV10 single point (22 atoms, 72 k-points, spin-polarised): 11 min on 16 vCPUs (Intel Xeon).", "Together these used 5.6 vCPU-hours."]}}